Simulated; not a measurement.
{"formula": "Y2NiAl3", "space_group": "P6_3/mmc", "property": "electric field gradients and quadrupole couplings", "method": {"name": "r²SCAN", "program": "our DFT code", "known_error": "In our tests on 74 crystals, 83 quadrupole couplings of various elements lay typically 10% from the measured ones, and within 25% four times in five, though small ones can be far off."}, "notes": ["The gradients are for atoms at rest. Vzz is the tensor's principal value of largest size. A coupling is the size of eQVzz/h, for the isotope's tabulated quadrupole moment Q (Stone, IAEA, INDC(NDS)-0833, 2021).", "The gradient at Ni is less sure than the known error says. In our repeats of gradients over 0.3 × 10²¹ V/m² that passed our other checks, our DFT code's and VASP's sizes differed by over a quarter at 17 of 48 sites of Ni and 12 of 44 of Ir, against 4% of all others."], "caution": "Some of these results are doubtful; see the notes after them.", "structure": {"cell": {"a": 5.509, "c": 8.573}, "sites": [["Y", "4f", "1/3", "2/3", 0.0626], ["Ni", "2a", 0, 0, 0], ["Al", "6h", 0.837, 0.674, 0.25]], "relaxed_in": "r²SCAN", "starting_structure": "a calculated one from the Alexandria database"}, "values": {"sites": {"Y": {"Vzz_1e21_V_per_m2": 3.42, "asymmetry": 0.0}, "Ni": {"Vzz_1e21_V_per_m2": 0.99, "asymmetry": 0.0, "isotope": "61Ni", "quadrupole_coupling_size_MHz": 3.88, "highest_NQR_line_MHz": 1.94}, "Al": {"Vzz_1e21_V_per_m2": 1.26, "asymmetry": 0.77, "Vzz_axis": "at right angles to c", "isotope": "27Al", "quadrupole_coupling_size_MHz": 4.45, "highest_NQR_line_MHz": 1.22}}}, "ground_state": {"method": "r²SCAN", "program": "our DFT code", "energy_above_hull_meV_per_atom": 57, "magnetic_order": "none"}, "notes_on_the_results": {"notes": ["By Löwdin's projections, Al's p orbital along the axis of Vzz holds 0.70 electrons, and the two across it 0.89 each on average. These counts move charge from anions to cations, so they compare only between sites with like neighbours, and to about 0.03 electron. In our tests an imbalance of under 0.2 electron followed the gradient poorly.", "At Y and Ni, a coarser mesh of k-points may change the gradient by up to a quarter, or by 0.04 × 10²¹ V/m² where it is small."]}, "run_times": {"this_property": ["Our DFT code, r²SCAN single point with electric field gradients (12 atoms, 1,152 k-points): 8 s on 16 vCPUs (AMD EPYC).", "Our DFT code, r²SCAN single point with electric field gradients (12 atoms, 486 k-points): 17 s on 4 vCPUs (AMD EPYC).", "Our DFT code, r²SCAN single point (12 atoms, 486 k-points): 22 s on 4 vCPUs (AMD EPYC).", "Together these used 4.7 vCPU-minutes."]}}